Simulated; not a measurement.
{"reaction": "RuCpCl(CO)2 → RuCp(CO)2 + Cl", "what": "Loss of Cl from dicarbonylchloro(cyclopentadienyl)ruthenium as a radical, in the gas", "ligands": {"Cp": "cyclopentadienyl", "CO": "carbonyl"}, "about": "Each species is calculated as one uncharged molecule in vacuum, in its lowest form found, whatever its form in a real solid, liquid or vapour. Molecules are chosen to fill series, and some have never been made.", "series": ["Loss of X from RuCp(CO)2X as a radical, in the gas"], "method": {"program": "Our DFT code, in Gaussian basis sets, with all electrons and scalar relativity (X2C).", "structures": "Shapes, conformers and spins were searched with the learned potential OrbMol-v2. The lowest few of each spin were then relaxed in PBE0-D3(BJ), which also gave the harmonic vibrations. That used x2c-TZVPPall on C and H, and the energies' basis on other atoms.", "energies": "Single points on those structures, each with a search for lower electronic states, in x2c-TZVPPall (quadruple zeta from K on) with added diffuse functions, and with no counterpoise correction. Open shells are unrestricted, and so is a singlet where that lowers it. Each species has the spin that is lowest in ωB97M-V, which is the main method. ωB97M(2) is a double hybrid. Its second-order term can fail badly for a partly filled d shell, above all in the first row.", "CCSD(T)": "On restricted Hartree–Fock orbitals, in x2c-TZVPPall, plus MP2's change on going to x2c-QZVPPall with added diffuse functions. Hf to Hg instead have cc-pwCVTZ-PP and cc-pwCVQZ-PP, with core potentials. The valence is correlated, with any shells just under it, and the rest is frozen. It isn't extrapolated to a complete basis.", "ωB97M-V in PySCF": "A repeat in a second code, PySCF, on the same structures, in def2-TZVPPD, which has core potentials beyond Kr and otherwise no relativity.", "thermal_terms": "An ideal gas at 1 bar, of rigid rotors with PBE0-D3(BJ)'s unscaled harmonic vibrations. The entropy of modes under about 100 cm⁻¹ is damped by Grimme's formula. Only one conformer counts, so entropies and free energies of floppy molecules are rough. All the methods share these terms, and the spin–orbit shift.", "charges_and_bond_orders": "Intrinsic charges and spin populations come from our DFT code's own form of intrinsic atomic orbitals, and bond orders are Wiberg–Mayer indices in similar orbitals.", "spin_orbit_coupling": "Its shift is that of self-consistent two-component PBE0, in a triple-zeta basis with spin–orbit core potentials on heavy atoms. A light degenerate radical has its first-order lowering instead, and a free F, Cl or Br atom has its hydride's shift plus that lowering (an atom's from our DFT code's built-in PBE atom)."}, "check_against_measurements": "This reaction counts as unchecked, as the check had too few cases like it. On 30 measured transition metals' bond enthalpies (nearly all to F, Cl or methyl, and none of them to Zr or Hf), ωB97M-V is off by a mean of 18 kJ/mol (4.8%), and passes the marks that were set beforehand.", "check_of_the_search": "Of 139 random reactions that were searched again, with 2.5 times the effort and other random starts, 0 of 263 species and 2 of 32 saddles came out over 4 kJ/mol lower. The largest fall in a barrier was 41 kJ/mol (13%). The reaction enthalpies moved by a mean of 0.1 kJ/mol (0.04%). That leaves out 1 whose repeat hadn't ended.", "products_less_reactants": {"enthalpy_at_298_K_kJ_per_mol": {"ωB97M-V": 328.2, "PBE0-D3(BJ)": 320.4, "r²SCAN-D4": 323.4, "ωB97M(2)": 335.0, "CCSD(T)": 323.2, "ωB97M-V in PySCF": 329.6}, "agreement": "The 6 values agree on its sign. They span 15 kJ/mol, or 4% of ωB97M-V's.", "its_parts_kJ_per_mol": {"ωB97M-V electronic energy": 335.9, "spin–orbit shift": -3.8, "PBE0-D3(BJ) zero-point energy": -5.9, "heating to 298 K": 2.0}, "PBE0-D3(BJ)_entropy_at_298_K_J_per_mol_K": 138, "ωB97M-V_Gibbs_energy_at_1_bar_kJ_per_mol": {"298 K": 287, "500 K": 258, "700 K": 229}, "D3(BJ)_dispersion's_part_of_PBE0's_value_kJ_per_mol": 11.2}, "the_broken_bond_in_PBE0-D3(BJ)": {"ligand": "Cl", "distances_Å": {"Ru–Cl": 2.374}, "bond_order": 0.53, "relaxed_force_constant_N_per_m": 181, "ligand's_intrinsic_charge_e": -0.5, "ligand's_Bader_charge_e": -0.56, "electronic_energy_to_part_the_unrelaxed_fragments_kJ_per_mol": 336, "their_relaxation_afterwards_kJ_per_mol": {"the rest": -8, "the ligand": 0}}, "ceilings_on_the_rate": {"method": "A rough ceiling, as no path was searched: the equilibrium constant, times the rate at which the two products would rejoin if every collision of hard spheres 5 Å across did so, and at most kT/h. A barrier to rejoining, a change of spin or the need to line up makes the real rate lower, perhaps by powers of ten. It's the forward rate alone, in the high-pressure limit, so a small molecule at a reactor's pressure can be far slower, and a surface far faster. The rates aren't checked against measurements, and an error of 10 kJ/mol changes one 8-fold at 300 °C. The methods share their entropies, whose error can be tenfold too, and isn't in the spread.", "200 °C": {"log10_of_the_rate_per_s": {"ωB97M-V": -19.1, "PBE0-D3(BJ)": -18.2, "r²SCAN-D4": -18.6, "ωB97M(2)": -19.8, "CCSD(T)": -18.5}, "spread_across_methods_in_powers_of_ten": 1.6, "in_ωB97M-V": {"set_by": "the products' parting", "ΔH_kJ_per_mol": 328, "log10_of_the_prefactor_of_exp(−ΔH/RT)_per_s": 17.1}}, "300 °C": {"log10_of_the_rate_per_s": {"ωB97M-V": -12.8, "PBE0-D3(BJ)": -12.1, "r²SCAN-D4": -12.3, "ωB97M(2)": -13.4, "CCSD(T)": -12.3}, "spread_across_methods_in_powers_of_ten": 1.3, "in_ωB97M-V": {"set_by": "the products' parting", "ΔH_kJ_per_mol": 328, "log10_of_the_prefactor_of_exp(−ΔH/RT)_per_s": 17.1}}, "400 °C": {"log10_of_the_rate_per_s": {"ωB97M-V": -8.3, "PBE0-D3(BJ)": -7.7, "r²SCAN-D4": -8.0, "ωB97M(2)": -8.9, "CCSD(T)": -8.0}, "spread_across_methods_in_powers_of_ten": 1.1, "in_ωB97M-V": {"set_by": "the products' parting", "ΔH_kJ_per_mol": 328, "log10_of_the_prefactor_of_exp(−ΔH/RT)_per_s": 17.1}}}, "species": [{"species": "RuCpCl(CO)2", "name": "dicarbonylchloro(cyclopentadienyl)ruthenium", "formula": "C7H5ClO2Ru", "spin": "singlet", "spins_tried": ["singlet", "triplet", "quintet"], "starts_relaxed": {"by the learned potential": 38, "by DFT, until clearly higher": 5}, "in_PBE0-D3(BJ)": {"bonds_to_the_centre": [{"ligand": "Cp", "count": 1, "binds": "by 5 of its 5 possible donor atoms", "distances_Å": {"Ru–C": [2.208, 2.208, 2.249, 2.249, 2.262]}, "sum_of_those_bonds'_orders": 1.33, "ligand's_intrinsic_charge_e": -0.17}, {"ligand": "Cl", "count": 1, "distances_Å": {"Ru–Cl": 2.374}, "bond_order": 0.53, "relaxed_force_constant_N_per_m": 181, "ligand's_intrinsic_charge_e": -0.5}, {"ligand": "CO", "count": 2, "distances_Å": {"Ru–C": 1.871}, "bond_order": 1.02, "relaxed_force_constant_N_per_m": 304, "ligand's_intrinsic_charge_e": -0.01}], "angles_degrees": {"C–Ru–C": [90], "C–Ru–Cl": [90], "C–Ru–Cp": [128], "Cl–Ru–Cp": [121]}, "centre's_charge_e": {"intrinsic": 0.69, "Bader": 0.88}, "dipole_moment_D": 5.83, "highest_filled_level_eV": -6.59, "orbital_gap_eV": 4.96, "zero_point_energy_kJ_per_mol": 272.4, "entropy_at_298_K_J_per_mol_K": 432, "strongest_harmonic_infrared_bands_[cm⁻¹,km/mol]": [[582, 45], [607, 40], [833, 53], [2108, 862], [2154, 707]], "atoms_Å": "Ru 0.000 0.000 0.000; C 0.371 0.849 2.004; C -0.852 0.111 2.079; C -1.772 0.729 1.201; C -1.152 1.841 0.586; C 0.187 1.913 1.085; H 1.271 0.647 2.563; H -1.041 -0.754 2.692; H -2.760 0.361 0.973; H -1.607 2.511 -0.125; H 0.923 2.658 0.827; Cl -1.478 -1.354 -1.272; C 1.182 -1.444 0.137; O 1.909 -2.311 0.265; C 0.836 0.547 -1.582; O 1.347 0.924 -2.527"}}, {"species": "RuCp(CO)2", "name": "dicarbonyl(cyclopentadienyl)ruthenium", "formula": "C7H5O2Ru", "spin": "doublet", "⟨S²⟩_in_ωB97M-V": 0.754, "spins_tried": ["doublet", "quartet"], "starts_relaxed": {"by the learned potential": 30, "by DFT, until clearly higher": 2}, "in_PBE0-D3(BJ)": {"bonds_to_the_centre": [{"ligand": "Cp", "count": 1, "binds": "by 5 of its 5 possible donor atoms", "distances_Å": {"Ru–C": [2.25, 2.25, 2.255, 2.255, 2.285]}, "sum_of_those_bonds'_orders": 1.26, "ligand's_intrinsic_charge_e": -0.31}, {"ligand": "CO", "count": 2, "distances_Å": {"Ru–C": 1.868}, "bond_order": 1.11, "relaxed_force_constant_N_per_m": 325, "ligand's_intrinsic_charge_e": -0.11}], "angles_degrees": {"C–Ru–C": [91], "C–Ru–Cp": [130]}, "centre's_charge_e": {"intrinsic": 0.53, "Bader": 0.66}, "centre's_intrinsic_spin_population": 0.71, "dipole_moment_D": 3.28, "highest_filled_level_eV": -5.73, "orbital_gap_eV": 3.01, "zero_point_energy_kJ_per_mol": 266.5, "entropy_at_298_K_J_per_mol_K": 405, "strongest_harmonic_infrared_bands_[cm⁻¹,km/mol]": [[534, 51], [561, 33], [821, 57], [2054, 1095], [2112, 932]], "atoms_Å": "Ru 0.000 0.000 0.000; C 1.070 -0.689 1.898; C -0.329 -0.823 2.074; C -0.803 -1.778 1.120; C 0.298 -2.203 0.345; C 1.460 -1.513 0.815; H 1.719 -0.037 2.462; H -0.925 -0.329 2.824; H -1.821 -2.116 1.014; H 0.270 -2.922 -0.457; H 2.464 -1.635 0.439; C 0.510 0.172 -1.789; O 0.810 0.211 -2.893; C -1.561 0.971 -0.332; O -2.553 1.508 -0.528"}}, {"species": "Cl", "name": "chlorine atom", "formula": "Cl", "smiles": "[Cl]", "spin": "doublet", "⟨S²⟩_in_ωB97M-V": 0.752}], "run_times": ["search over shapes, conformers and spins, with the learned potential OrbMol-v2, 2 runs (15 to 16 atoms): 96 to 110 s each on 4 vCPUs (AMD EPYC).", "PBE0-D3(BJ) relaxations and vibrations, in our DFT code, 2 runs (15 to 16 atoms): 591 to 900 s each on 8 vCPUs (AMD EPYC).", "single points in four functionals, with PBE0's charges and bond orders, in our DFT code, 2 runs (15 to 16 atoms): 165 to 260 s each on 8 vCPUs (AMD EPYC).", "PBE0-D3(BJ) relaxations and vibrations, in our DFT code (1 atoms): 5 s on 4 vCPUs (Intel Xeon).", "single points in four functionals, with PBE0's charges and bond orders, in our DFT code (1 atoms): 7 s on 4 vCPUs (Intel Xeon).", "PBE0 single points without and with spin–orbit coupling, in our DFT code, 2 runs (15 to 16 atoms): 24 to 89 s each on 8 vCPUs (AMD EPYC).", "CCSD(T) in a triple-zeta basis, and MP2 in a quadruple-zeta one, in our DFT code (16 atoms): 741 s on 32 vCPUs (AMD EPYC).", "CCSD(T) in a triple-zeta basis, and MP2 in a quadruple-zeta one, in our DFT code (15 atoms): 57 s on one H200.", "PBE0 single points without and with spin–orbit coupling, in our DFT code (2 atoms): 3 s on 4 vCPUs (AMD EPYC).", "CCSD(T) in a triple-zeta basis, and MP2 in a quadruple-zeta one, in our DFT code (1 atoms): 4 s on 4 vCPUs (AMD EPYC).", "PBE0-D3(BJ) single points of the two unrelaxed fragments, in our DFT code (15 atoms): 17 s on 4 vCPUs (AMD EPYC)."]}